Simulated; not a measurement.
{"formula": "Sc6P2O", "space_group": "P2_1/c", "property": "Bader charges", "method": {"name": "r²SCAN, with Bader's analysis of the density", "program": "our DFT code", "known_error": "In our tests on over 100 crystals, our DFT code's and VASP's mean charges of an element differed by 0.01 e in the median, and by about 0.3 e at most, in perchlorates, where our DFT code's match a calculation with all the electrons."}, "notes": ["Sites are numbered by element in the order of the structure's list, and are given only where an element's atoms differ by 0.05 e or more.", "A Bader charge is not an oxidation state: in a salt it's usually smaller, and in an alloy it also counts how the atoms share the space.", "Our own script averages the atoms' charges, and gives any maximum of the density on a bond between two like atoms of a non-metal or metalloid to those atoms.", "Electrons between the atoms, as in an electride, count as an atom's unless the density has a maximum there."], "values": {"mean_charges_e": {"Sc": 1.04, "P": -2.34, "O": -1.53}, "charges_of_unlike_sites_e": {"Sc1": 1.16, "Sc2": 0.81, "Sc3": 1.14}, "mean_basin_volumes_Å3": {"Sc": 15.4, "P": 28.1, "O": 12.4}}, "structure": {"cell": {"a": 5.772, "b": 6.679, "c": 10.037, "beta": 123.45}, "sites": [["Sc", "4e", 0.1137, 0.029, 0.251], ["Sc", "4e", 0.1991, 0.6883, 0.0516], ["Sc", "4e", 0.3791, 0.1687, 0.0496], ["P", "4e", 0.3169, 0.1202, 0.7527], ["O", "2a", 0, 0, 0]], "relaxed_in": "r²SCAN", "starting_structure": "a calculated one from the Alexandria database"}, "ground_state": {"method": "r²SCAN", "program": "our DFT code", "energy_above_hull_meV_per_atom": 5, "magnetic_order": "none"}, "run_times": {"this_property": ["Our DFT code, r²SCAN single point with Bader charges (18 atoms, 280 k-points): 28 s on 16 vCPUs (AMD EPYC)."]}}